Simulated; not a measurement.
{"series": "Capture at the levels of Ga_i in β-Ga₂O₃", "what_changes": "the charge", "about": "These values are gathered from the members' own records, and the series may have further members that aren't given here. A pair of members is compared in the methods that have both. The methods disagree on it if two put it in opposite orders, each by more than any stated margin, and it's otherwise too close to tell if one is within that margin. Signs are counted likewise. A percentage is null where the mean size is within the margin. Agreement between methods doesn't show that they're right.", "quantities": [{"quantity": "the level above the valence band, in eV", "methods_and_checks": ["DFT, in supercells of 120 to 224 sites, with the screened hybrid HSE06, r²SCAN with 1/ε∞ of exact exchange (DD-r²SCAN), the middle-range hybrid HISS and plain r²SCAN. Each has its own band edges and its own curves, along the line between the two charges' minima. A small v is a vacancy. HSE06's levels passed their lab check, missing 55 measured ones, mostly in Si, Ge and GaN, by 0.13 eV on average (10% of the gap), while HISS's and r²SCAN's failed it. HSE06's differences within a host missed by 0.14 eV, nearly their own mean size, its only three in oxides were about 0.4 eV too shallow, and no gate oxide or silicon nitride was checked."], "members": [{"member": "(+3/+2)", "note": "+2 is never the stable charge."}, {"member": "(+2/+1)", "note": "+2 is never the stable charge.", "HSE06": 3.52, "DD-r²SCAN": 4.34, "HISS": 4.24, "r²SCAN": 2.63}]}, {"quantity": "the mean of the two charges' relaxation energies, in eV"}, {"quantity": "the classical barrier to capturing an electron, in eV, where the level is in the gap and the curves give one under 2.5", "methods_and_checks": ["DFT, in supercells of 120 to 224 sites, with the screened hybrid HSE06, r²SCAN with 1/ε∞ of exact exchange (DD-r²SCAN), the middle-range hybrid HISS and plain r²SCAN. Each has its own band edges and its own curves, along the line between the two charges' minima. A small v is a vacancy. These missed their lab check: half of 16 in HSE06 were 0.12 to 2.3 eV where the measured activation energy is under 0.09, so a high one doesn't show that the real capture is slow."], "members": [{"member": "(+3/+2)", "note": "+2 is never the stable charge. HSE06's, DD-r²SCAN's, HISS's and r²SCAN's rest on an extended curve."}, {"member": "(+2/+1)", "note": "+2 is never the stable charge. HSE06's, DD-r²SCAN's and r²SCAN's rest on an extended curve.", "DD-r²SCAN": 0.01, "HISS": 0.0, "r²SCAN": 0.04}]}, {"quantity": "the classical barrier to capturing a hole, in eV, where the level is in the gap and the curves give one under 2.5", "methods_and_checks": ["DFT, in supercells of 120 to 224 sites, with the screened hybrid HSE06, r²SCAN with 1/ε∞ of exact exchange (DD-r²SCAN), the middle-range hybrid HISS and plain r²SCAN. Each has its own band edges and its own curves, along the line between the two charges' minima. A small v is a vacancy. These missed their lab check: half of 16 in HSE06 were 0.12 to 2.3 eV where the measured activation energy is under 0.09, so a high one doesn't show that the real capture is slow."], "members": [{"member": "(+3/+2)", "note": "+2 is never the stable charge."}, {"member": "(+2/+1)", "note": "+2 is never the stable charge."}]}]}